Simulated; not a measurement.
{"formula": "CdTe", "space_group": "P6_422", "property": "Seebeck coefficient against doping and temperature", "of": {"carriers": "holes"}, "method": {"name": "Boltzmann equation at a constant relaxation time, on HSE06's bands with spin–orbit coupling, as our own script fitted them to its levels and r²SCAN's", "program": "The DFT code and BoltzTraP2 26.3.1", "known_error": "In our tests on 16 doped crystals with gaps under 1 eV in r²SCAN, it missed 66 measured coefficients by 20 μV/K in the median, and nine in ten by under 70. Our checks add no k-points between the lines that a note describes, so a value can occasionally be off by several times what they show, above all where many bands cross near an edge, as in a supercell."}, "notes": ["Each mass is that of one parabolic band with as many holes and the same conductivity or Seebeck coefficient.", "The values without an axis are for grains of all orientations side by side.", "While one sign of carrier conducts, the coefficient depends on how the relaxation time changes with energy, and not on its length. The second set of values has scattering in proportion to the density of states, which in doped crystals missed measurements by more, nearly always falling short, and sometimes had the wrong sign.", "The highest power factor is sought among the dopings of 10¹⁷ to 10²¹ per cm³ that give the coefficient the carriers' own sign, and leave the Fermi level within 0.5 eV of the gap.", "Doping only moves the Fermi level in the static crystal's bands, which is crude at 10²¹ per cm³. Phonon drag and polarons are left out, and whether the crystal can be so doped or so heated isn't calculated.", "The remaining notes are on the crystal's structure and ground state.", "A real form can lie above another if it is made at high pressure or temperature. DFT can also misrank two forms, as r²SCAN puts rutile above anatase, and hcp Co above bcc.", "Without spin–orbit coupling, a narrow gap in r²SCAN+rVV10 of a compound of Sb, Te, Hg or Tl can be too wide as well as too narrow."], "caution": "Some of these results are doubtful; see the notes after them.", "values": {"net_doping_per_cm3": [1e+18, 1e+19, 1e+20, 1e+21], "seebeck_coefficient_microvolt_per_K": {"300 K": [480, 285, 103, 19], "600 K": [556, 358, 167, 43], "900 K": [544, 403, 211, 69]}, "seebeck_coefficient_with_scattering_by_density_of_states_microvolt_per_K": {"300 K": [396, 214, 77, 1], "600 K": [498, 306, 124, 4], "900 K": [null, 334, 160, 14]}, "seebeck_coefficient_by_axis_microvolt_per_K": {"a": {"300 K": [455, 265, 108, 25], "600 K": [558, 362, 178, 56], "900 K": [523, 417, 228, 90]}, "c": {"300 K": [496, 296, 101, 13], "600 K": [554, 356, 160, 31], "900 K": [558, 395, 200, 50]}}, "conductivity_over_relaxation_time_1e18_per_ohm_m_s": {"300 K": [0.075, 0.75, 7.3, 39], "600 K": [0.07, 0.7, 6.7, 39], "900 K": [0.066, 0.62, 5.9, 38]}, "conductivity_over_relaxation_time_by_axis_1e18_per_ohm_m_s": {"a": {"300 K": [0.045, 0.43, 3.8, 28], "600 K": [0.038, 0.38, 3.6, 28], "900 K": [0.038, 0.35, 3.4, 27]}, "c": {"300 K": [0.14, 1.4, 15, 62], "600 K": [0.13, 1.3, 13, 61], "900 K": [0.12, 1.2, 11, 58]}}, "undoped_seebeck_coefficient_microvolt_per_K": {"600 K": -418, "900 K": -281}, "undoped_seebeck_coefficient_with_scattering_by_density_of_states_microvolt_per_K": {"600 K": -668, "900 K": -441}, "undoped_seebeck_coefficient_by_axis_microvolt_per_K": {"a": {"600 K": -533, "900 K": -360}, "c": {"600 K": null, "900 K": -174}}, "undoped_conductivity_over_relaxation_time_1e18_per_ohm_m_s": {"600 K": 0.0014, "900 K": 0.035}, "undoped_conductivity_over_relaxation_time_by_axis_1e18_per_ohm_m_s": {"a": {"600 K": 0.0012, "900 K": 0.03}, "c": {"600 K": 0.0019, "900 K": 0.044}}, "undoped_carriers_of_each_sign_per_cm3": {"600 K": 3700000000000000.0, "900 K": 9.9e+16}, "fermi_level_below_the_valence_band_top_eV": {"300 K": [-0.07, 0.0, 0.09, 0.38], "600 K": [-0.2, -0.08, 0.07, 0.37], "900 K": [-0.36, -0.18, 0.02, 0.35]}, "conductivity_mass_in_electron_masses": {"300 K": [0.38, 0.37, 0.38, 0.72], "600 K": [0.4, 0.4, 0.42, 0.73], "900 K": [0.45, 0.45, 0.48, 0.75]}, "seebeck_mass_in_electron_masses": {"300 K": [0.9, 0.9, 0.81, 0.62], "600 K": [0.81, 0.81, 0.77, 0.72], "900 K": [0.77, 0.77, 0.76, 0.79]}, "highest_power_factor_over_relaxation_time_1e10_W_per_m_K2_s": {"300 K": 9.0, "600 K": 18, "900 K": 28}, "doping_at_that_power_factor_per_cm3": {"300 K": 5e+19, "600 K": 1e+20, "900 K": 2e+20}, "seebeck_coefficient_at_that_power_factor_microvolt_per_K": {"300 K": 157, "600 K": 164, "900 K": 169}, "gap_of_these_bands_eV": 0.81}, "structure": {"cell": {"a": 4.526, "c": 10.426}, "sites": [["Cd", "3c", 0.5, 0, 0], ["Te", "3d", 0.5, 0, 0.5]], "relaxed_in": "r²SCAN+rVV10", "starting_structure": "a calculated one from the Materials Project"}, "ground_state": {"method": "r²SCAN+rVV10", "program": "dft", "energy_above_hull_meV_per_atom": 72, "magnetic_order": "none"}, "notes_on_the_results": {"notes": ["The bands are r²SCAN's, corrected by a fit to HSE06's own levels at 37 k-points. Near the edges the fit misses a point that is left out of it by about 2 meV, on average.", "The bands have a gap of 0.81 eV, against a gap of 0.57 eV in r²SCAN with spin–orbit coupling.", "Within 0.3 eV of their top, the valence bands have maxima at A (one valley) and at a point near k = (0.09, 0, 0) (one valley, with one spin, 0.03 eV lower). Here k is in the reciprocal axes of the conventional cell. Valleys with a barrier of under 15 meV between them count as one. Where the coupling parts the spins, a valley that is named for a point may lie beside it. Where two bands cross, the interpolation can make the crossing look like a valley.", "The sums count the calculated bands' states within 1.2 eV of the band edges, with BoltzTraP2's limit on the Fermi function's argument (fd._FD_XMAX) set to 60. For the second set, our script finds the mean squared velocity at each energy in bins of 0.005 meV, on up to eight randomly shifted k-meshes.", "BoltzTraP2 interpolated the bands from 1,098 k-points that symmetry leaves distinct, and misses further points near the edges by about 1 meV. The crystal's lattice planes lie up to 10.4 Å apart, so each k-point near a band edge was put on a line of 12 across the zone, at right angles to those planes. As a check, the sums were repeated with lines of half as many, and with a Fourier series that is smoother from one line to the next, each time with other random shifts. That changes the given tables of Seebeck coefficients and conductivities by 5% or less, with a coefficient's size taken as at least 86 μV/K and at most 500. Any that it changes by over 5%, or doesn't give, is null, as is an axis's coefficient wherever its conductivity is. So is any mass or power factor that rests on one, or itself changes by over 10%, or whose best doping isn't settled.", "The undoped crystal's own electrons and holes change the coefficient by 10 μV/K or more up to 10¹⁸ per cm³ at 900 K, and the second set's often at heavier doping and lower temperature too. Those values hang on the gap, and on giving electrons and holes the same relaxation time.", "The undoped values hang on the gap, and the coefficient above all on the assumption that electrons and holes have the same relaxation time. At 600 and 900 K they hold only for a perfect crystal, since a real one's defects can outnumber so few carriers. At 300 K so few carriers cross the gap that they aren't given.", "The remaining notes are on the crystal's structure and ground state.", "The crystal's relaxation began in space group P3_121 with 6 atoms in the primitive cell, and ended within 0.03 Å of the higher symmetry of space group P6_422.", "The crystal lies 72 meV per atom above another structure of this formula, a measured one (COD 9008840) in space group F-43m."]}, "run_times": {"this_property": ["r²SCAN single point, 2 runs (6 atoms): 9 s (75 k-points) and 12 s (243 k-points) on 4 vCPUs (AMD EPYC).", "r²SCAN single point with band energies, 2 runs (6 atoms, 144 k-points): 11 s (bands at 6 k-points) and 19 s (bands at 70 k-points) on 4 vCPUs (AMD EPYC).", "r²SCAN+SOC single point with band energies, 11 runs (6 atoms, 144 k-points): from 13 s (bands at 25 k-points) to 76 s (bands at 137 k-points) on 16 vCPUs, summing to 8.6 min.", "r²SCAN+SOC single point with band energies (6 atoms, 144 k-points, bands at 7 k-points): 36 s on 4 vCPUs (AMD EPYC).", "Gaussian-process model of a hybrid's correction to the bands, 3 runs: 1 to 2 s each on 4 vCPUs (AMD EPYC), summing to 5 s.", "HSE06+SOC single point with band energies, 2 runs (6 atoms, 36 k-points, light settings): 3.2 min (bands at 12 k-points) and 4.0 min (bands at 18 k-points) on 16 vCPUs (AMD EPYC).", "BoltzTraP2, band interpolation and Boltzmann transport, 3 runs (6 atoms, 12 bands): from 29 s to 61 s (both of those: 1,098 irreducible k-points) on 4 vCPUs (AMD EPYC), summing to 2.4 min.", "BoltzTraP2, band interpolation and search for valleys (6 atoms, 12 bands, 281 irreducible k-points): 15 s on 4 vCPUs (AMD EPYC).", "Together these used 4.5 vCPU-hours."]}}